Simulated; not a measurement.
{"material": "Cmcm V₂B₃(010) on P6/mmm YB₂(10-11)", "family": "joints between two conductors", "design": {"substrate": "YB2", "film": "V2B3", "fit": 1}, "method": "One abrupt interface between two stoichiometric slabs in vacuum, at 0 K, with the film strained to the substrate. Each crystal was relaxed beforehand in r²SCAN+rVV10 in VASP. The learned potential PET-MAD ranked its faces and endings, and with D3 chose the arrangement, and but for a ferromagnet set the film's thinning and inner displacements and each slab's far face, which DFT holds as they are. r²SCAN+rVV10 in our DFT code (PAW, 480 eV, dipole correction) relaxed up to 6 Å on each side of the interface, and the same atoms of each slab alone, for up to three pairs of endings. The values are those of the pair with the highest work of separation less what its two cuts cost in the potential.", "check_against_measurements": {"summary": "The works were compared with published values for 30 pairs. The 6 pairs of solid elements, whose values rest on estimated surface energies, were 0.27 J/m² off (root mean square), but the 24 of a metal on a carbide, nitride or boride, mostly measured as liquid drops and then raised by 28% (the median by which the solid metals' calculated surface energies exceed their liquids' measured surface tensions), were 1.3 J/m² too high on average, and their differences hardly beat predicting none (1.15 against 1.26 J/m²). The work functions of 41 faces, nearly all of elements, were 0.31 eV off, and 0.11 eV too low on average. Works between other compounds, and the distance, are unchecked. About a fifth of the library was added after this comparison: most of its magnets, ordered alloys and semimetals, every crystal of over 24 atoms, and those with Pr, Nd or a noble gas.", "properties": {"work of separation": {"bar": "missed, with an error in a change of 1.18 J/m², against a bar of 0.45 and 1.44 for predicting no change", "least_change_taken_as_resolved": "1.45 J/m²"}, "contact potential": {"bar": "missed, with an error in a change of 0.41 eV, against a bar of 0.30 and 0.82 for predicting no change", "least_change_taken_as_resolved": "0.45 eV"}}}, "warnings": ["Nothing tests whether the two crystals would react, or whether this interface could be grown. Other faces, endings or oxygen contents can give very different values."], "caution": "Some of these results are doubtful; see the notes after them.", "substrate": {"formula": "YB2", "space_group": "P6/mmm", "lattice_lengths_A": [3.296, 3.296, 3.86], "face": "(10-11)", "cells_in_the_ending": 1, "outer_planes_before_relaxing": "B, Y at 0.4 Å, B at 0.8 Å, B at 2.3 Å", "bare_work_function_eV": 3.35}, "film": {"formula": "V2B3", "space_group": "Cmcm", "lattice_lengths_A": [3.02, 18.328, 2.968], "face": "(010)", "cells_in_the_ending": 1, "outer_planes_before_relaxing": "V, B at 0.7 Å, B at 1.6 Å, V at 2.5 Å", "bare_work_function_eV": 3.94}, "fit": "5 cells of V₂B₃(010) on 3 of YB₂(10-11), with [20-1] along [1-10-1], in 47.5 Å² and 154 atoms; the film is strained by +3.9% and +1.9% in the plane and −0.9% along its normal", "values": {"work_of_separation_J_per_m2": 3.83, "shortest_distance_across_A": 1.79, "contact_potential_eV": 0.59}, "standard_errors": {}, "definitions": {"work_of_separation_J_per_m2": "The energy to part the interface into two relaxed slabs, with the film still strained.", "shortest_distance_across_A": "The shortest distance between an atom of the substrate and one of the film.", "contact_potential_eV": "The film's work function less the substrate's, on the bare faces that join."}, "search": ["the learned potential PET-MAD, with D3's dispersion, relaxed 32 placings, and has a work of separation of 4.23 J/m² for this one", "YB₂ ends, before relaxing and in one cell of its face, in B, Y at 0.4 Å, B at 0.8 Å, B at 2.3 Å", "V₂B₃ ends, before relaxing and in one cell of its face, in V, B at 0.7 Å, B at 1.6 Å, V at 2.5 Å"], "other_endings": [], "bonding": "shortest distance across 1.79 Å (B–B, the film's atom first); contacts within 1.17 times their covalent radii and 0.7 Å of both atoms' shortest: B–B 2.1 per nm² at 1.79 Å, V–B 25.3 per nm² at 2.18–2.72 Å, V–Y 10.5 per nm² at 2.71–3.02 Å, B–Y 6.3 per nm² at 2.82–3.06 Å", "structure": {"cell_A": [[-4.944, -4.801, 0.0], [4.944, -4.801, 0.0], [0.0, 0.0, 43.2]], "symbols": "B Y B B Y B B Y B B Y B B Y B B Y B B Y B B Y B B Y B B Y B B Y B B Y B B Y B B Y B B Y B B Y B B Y B B Y B V B B V B B V B B V V B B V B B V B B V V B B V B B V B B V V B B V B B V B B V V B B V B B V B B V V B B V B B V B B V V B B V B B V B B V V B B V B B V B B V V B B V B B V B B V V B B V B B V B B V", "substrate_atoms": 54, "positions_from_the_learned_potential_A": [[-1.65, -1.63, 6.6], [0.0, -3.76, 6.56], [0.0, -1.08, 7.06], [-1.65, -4.65, 8.6], [-1.65, -2.01, 9.04], [-0.0, -4.11, 9.33], [0.0, -2.98, 10.91], [0.0, -0.29, 11.28], [-1.65, -2.41, 11.67], [3.3, -6.08, 13.2], [0.0, -3.39, 13.58], [-0.02, -0.72, 13.95], [-1.66, -4.38, 15.46], [-1.69, -1.69, 15.94], [-0.01, -3.8, 16.22], [0.15, -2.66, 17.64], [-1.65, -4.54, 18.18], [2.72, -6.61, 19.28], [1.65, -1.63, 6.6], [3.3, -3.76, 6.56], [-1.65, -5.88, 7.06], [1.65, -4.65, 8.6], [1.65, -2.01, 9.04], [3.29, -4.11, 9.33], [-1.65, -7.78, 10.91], [-1.65, -5.09, 11.28], [1.65, -2.41, 11.67], [-3.3, -6.08, 13.2], [3.3, -3.39, 13.58], [-1.63, -5.52, 13.95], [1.65, -4.38, 15.47], [1.67, -1.7, 15.82], [3.3, -3.83, 16.25], [-1.7, -7.41, 17.87], [1.65, -4.56, 18.13], [1.57, -2.11, 18.33], [0.0, -6.43, 6.6], [-3.3, -3.76, 6.56], [1.65, -5.88, 7.06], [0.0, -9.45, 8.6], [-0.0, -6.81, 9.04], [-3.3, -4.11, 9.33], [1.65, -7.78, 10.91], [1.65, -5.09, 11.28], [0.0, -7.21, 11.67], [-0.0, -6.08, 13.2], [-3.3, -3.39, 13.58], [1.65, -5.52, 13.97], [0.01, -9.19, 15.47], [0.01, -6.52, 15.96], [-3.3, -3.95, 16.07], [1.38, -7.2, 18.41], [-4.86, -4.79, 18.13], [-0.28, -6.91, 18.72], [1.64, -3.73, 36.64], [0.66, -5.65, 36.16], [3.13, -3.25, 35.2], [2.14, -5.17, 34.31], [3.13, -3.25, 33.48], [0.66, -5.65, 32.64], [1.65, -3.73, 31.78], [3.62, -4.69, 30.92], [3.13, -3.25, 29.98], [2.14, -5.17, 29.35], [3.13, -3.25, 27.69], [2.14, -5.17, 27.06], [1.65, -3.73, 26.12], [3.63, -4.69, 25.26], [1.64, -3.72, 24.41], [2.14, -5.17, 23.59], [0.16, -4.2, 22.71], [2.13, -5.16, 21.89], [1.62, -3.76, 20.92], [0.65, -5.76, 20.38], [-0.33, -7.57, 36.64], [3.62, -4.69, 36.16], [1.15, -7.09, 35.2], [0.16, -9.01, 34.31], [1.15, -7.09, 33.48], [3.62, -4.69, 32.64], [-0.33, -7.57, 31.78], [-3.3, -3.73, 30.92], [1.15, -7.09, 29.98], [0.16, -9.01, 29.35], [1.15, -7.09, 27.69], [0.16, -9.01, 27.06], [-0.33, -7.57, 26.12], [-3.3, -3.73, 25.26], [-0.34, -7.57, 24.41], [0.16, -9.01, 23.58], [3.11, -3.24, 22.74], [0.17, -9.02, 21.87], [-0.37, -7.59, 21.01], [3.57, -4.71, 20.42], [2.63, -6.61, 36.64], [-3.3, -3.73, 36.16], [-0.83, -1.33, 35.2], [-1.81, -3.25, 34.31], [-0.83, -1.33, 33.48], [-3.3, -3.73, 32.64], [2.64, -6.61, 31.78], [-0.33, -2.77, 30.92], [-0.83, -1.33, 29.98], [-1.81, -3.25, 29.35], [-0.82, -1.33, 27.69], [-1.81, -3.25, 27.06], [2.64, -6.61, 26.12], [-0.33, -2.77, 25.26], [2.64, -6.61, 24.41], [-1.81, -3.25, 23.57], [1.15, -7.09, 22.76], [-1.76, -3.25, 21.85], [2.69, -6.6, 21.03], [-3.3, -3.6, 20.37], [0.66, -0.85, 36.64], [-0.33, -2.77, 36.16], [-2.8, -5.17, 35.2], [1.15, -2.29, 34.31], [-2.8, -5.17, 33.48], [-0.33, -2.77, 32.64], [0.66, -0.85, 31.78], [-2.31, -6.61, 30.92], [-2.8, -5.17, 29.98], [1.15, -2.29, 29.35], [-2.8, -5.17, 27.69], [1.15, -2.29, 27.06], [0.66, -0.85, 26.12], [-2.31, -6.61, 25.26], [0.67, -0.85, 24.41], [1.15, -2.29, 23.55], [-0.8, -1.33, 22.73], [1.16, -2.28, 21.8], [0.67, -0.82, 20.9], [-0.25, -2.71, 20.16], [-1.32, -4.69, 36.64], [-2.31, -6.61, 36.16], [0.16, -4.21, 35.2], [-0.82, -6.13, 34.31], [0.16, -4.21, 33.48], [-2.31, -6.61, 32.64], [-1.32, -4.69, 31.78], [0.66, -5.65, 30.92], [0.16, -4.21, 29.98], [-0.83, -6.13, 29.35], [0.16, -4.21, 27.69], [-0.82, -6.13, 27.06], [-1.32, -4.69, 26.12], [0.66, -5.65, 25.26], [-1.32, -4.69, 24.41], [-0.83, -6.12, 23.57], [-2.8, -5.17, 22.69], [-0.87, -6.12, 21.84], [-1.32, -4.67, 20.89], [-2.28, -6.7, 20.19]], "relaxed_positions_A": [[-1.65, -1.63, 6.6], [0.0, -3.76, 6.56], [0.0, -1.08, 7.06], [-1.65, -4.65, 8.6], [-1.65, -2.01, 9.04], [-0.0, -4.11, 9.33], [0.0, -2.98, 10.91], [0.0, -0.29, 11.28], [-1.65, -2.41, 11.67], [3.3, -6.08, 13.2], [0.0, -3.39, 13.58], [-0.03, -0.74, 13.96], [-1.66, -4.4, 15.44], [-1.69, -1.73, 15.97], [0.01, -3.81, 16.24], [0.17, -2.71, 17.7], [-1.66, -4.55, 18.17], [2.78, -6.74, 19.3], [1.65, -1.63, 6.6], [3.3, -3.76, 6.56], [-1.65, -5.88, 7.06], [1.65, -4.65, 8.6], [1.65, -2.01, 9.04], [3.29, -4.11, 9.33], [-1.65, -7.78, 10.91], [-1.65, -5.09, 11.28], [1.65, -2.41, 11.67], [-3.3, -6.08, 13.2], [3.3, -3.39, 13.58], [-1.62, -5.53, 13.95], [1.66, -4.4, 15.48], [1.66, -1.71, 15.85], [3.3, -3.84, 16.22], [-1.68, -7.34, 17.83], [1.69, -4.6, 18.2], [1.59, -2.13, 18.37], [0.0, -6.43, 6.6], [-3.3, -3.76, 6.56], [1.65, -5.88, 7.06], [0.0, -9.45, 8.6], [-0.0, -6.81, 9.04], [-3.3, -4.11, 9.33], [1.65, -7.78, 10.91], [1.65, -5.09, 11.28], [0.0, -7.21, 11.67], [0.0, -6.08, 13.2], [-3.3, -3.39, 13.58], [1.66, -5.54, 13.98], [0.0, -9.22, 15.46], [0.03, -6.53, 15.96], [-3.3, -3.97, 16.04], [1.39, -7.28, 18.47], [-4.89, -4.75, 18.19], [-0.25, -6.84, 18.57], [1.69, -3.93, 36.72], [0.71, -5.85, 36.24], [3.18, -3.45, 35.28], [2.19, -5.37, 34.39], [3.18, -3.45, 33.56], [0.71, -5.85, 32.72], [1.7, -3.93, 31.86], [3.67, -4.89, 31.0], [3.18, -3.45, 30.06], [2.19, -5.37, 29.43], [3.18, -3.45, 27.77], [2.19, -5.37, 27.14], [1.7, -3.93, 26.2], [3.67, -4.89, 25.34], [1.69, -3.92, 24.49], [2.18, -5.37, 23.65], [0.21, -4.41, 22.77], [2.16, -5.37, 21.95], [1.67, -3.96, 20.96], [0.7, -5.98, 20.39], [-0.28, -7.77, 36.72], [3.67, -4.89, 36.24], [1.2, -7.29, 35.28], [0.21, -9.21, 34.39], [1.2, -7.29, 33.56], [3.67, -4.89, 32.72], [-0.28, -7.77, 31.86], [-3.25, -3.93, 31.0], [1.2, -7.29, 30.06], [0.21, -9.21, 29.43], [1.2, -7.29, 27.77], [0.21, -9.21, 27.14], [-0.28, -7.77, 26.2], [-3.25, -3.93, 25.34], [-0.29, -7.77, 24.49], [0.22, -9.22, 23.65], [3.17, -3.45, 22.8], [0.23, -9.22, 21.94], [-0.31, -7.81, 21.06], [3.62, -4.94, 20.52], [2.68, -6.81, 36.72], [-3.25, -3.93, 36.24], [-0.78, -1.53, 35.28], [-1.76, -3.45, 34.39], [-0.78, -1.53, 33.56], [-3.25, -3.93, 32.72], [2.68, -6.81, 31.86], [-0.28, -2.97, 31.0], [-0.78, -1.53, 30.06], [-1.76, -3.45, 29.43], [-0.77, -1.53, 27.77], [-1.76, -3.45, 27.14], [2.69, -6.81, 26.2], [-0.28, -2.97, 25.34], [2.69, -6.81, 24.49], [-1.75, -3.45, 23.63], [1.18, -7.29, 22.83], [-1.71, -3.46, 21.91], [2.72, -6.81, 21.09], [-3.24, -3.79, 20.43], [0.71, -1.05, 36.72], [-0.28, -2.97, 36.24], [-2.75, -5.37, 35.28], [1.2, -2.49, 34.39], [-2.75, -5.37, 33.56], [-0.28, -2.97, 32.72], [0.71, -1.05, 31.86], [-2.26, -6.81, 31.0], [-2.75, -5.37, 30.06], [1.2, -2.49, 29.43], [-2.75, -5.37, 27.77], [1.2, -2.49, 27.14], [0.71, -1.05, 26.2], [-2.26, -6.81, 25.34], [0.72, -1.06, 24.49], [1.21, -2.49, 23.61], [-0.74, -1.53, 22.81], [1.22, -2.48, 21.85], [0.72, -1.02, 20.97], [-0.23, -2.88, 20.24], [-1.27, -4.89, 36.72], [-2.26, -6.81, 36.24], [0.21, -4.41, 35.28], [-0.78, -6.33, 34.39], [0.21, -4.41, 33.56], [-2.26, -6.81, 32.72], [-1.27, -4.89, 31.86], [0.71, -5.85, 31.0], [0.21, -4.41, 30.06], [-0.78, -6.33, 29.43], [0.21, -4.41, 27.77], [-0.78, -6.33, 27.14], [-1.27, -4.89, 26.2], [0.71, -5.85, 25.34], [-1.27, -4.89, 24.48], [-0.78, -6.33, 23.62], [-2.75, -5.37, 22.76], [-0.8, -6.33, 21.89], [-1.28, -4.88, 20.95], [-2.19, -6.91, 20.22]], "largest_force_eV_per_A": 0.042}, "notes_on_the_results": {"known_limit": "The crystals have begun to react or mix, which the values include, where atoms have lost at least half of their shortest bonds to their own crystal and are bonded to the other: 1 B of YB₂ (from B to B)."}, "run_times": ["structure search with the learned potential PET-MAD and D3 (154 atoms): 263 s on 16 vCPUs (AMD EPYC).", "r²SCAN+rVV10 relaxation of a slab in our DFT code, 3 runs (54 to 154 atoms): 36 to 355 s each on 16 vCPUs (AMD EPYC, Intel Xeon).", "r²SCAN+rVV10 single point of a slab in our DFT code, 3 runs (54 to 154 atoms): 36 to 365 s each on 16 vCPUs (AMD EPYC)."]}